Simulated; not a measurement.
{"molecule": "4-FC6H4NH2", "what": "The cross section and rate for the ionisation of 4-fluoroaniline by electrons, with its polarisability, in the gas", "formula": "C6H6FN", "smiles": "Nc1ccc(F)cc1", "about": "Each species is calculated as one molecule in vacuum, in its lowest form found. Molecules are chosen to fill series, and some have never been made.", "series": ["The ions of the anilines 4-XC6H4NH2, in the gas"], "method": {"structure": "The lowest form found of the neutral, a singlet, from starts that the learned potential OrbMol-v2 proposed. It was relaxed in ωB97X-D3(BJ), in PySCF.", "cross_section": "The binary-encounter-Bethe (BEB) model of Kim and Rudd (Phys. Rev. A 50, 3954), a formula with no fitted constant, on the binding and kinetic energies of Hartree–Fock orbitals from PySCF 2.15.1. Those are in def2-TZVP. The level with the largest share (98%) of the orbital that ωB97X-D3(BJ)'s ion lacks is moved to ωB97M-V's vertical ionisation energy, as is any that lies above that, and the others keep Hartree–Fock's energies, which are often too deep. The rates depend strongly on those levels, so they're rougher than the peak. It's the total over all the ions that a collision gives, but leaves out excitation followed by autoionisation. Orbitals of like energies are listed together.", "on_G₀W₀'s_levels": "The same sum, on ωB97X-D3(BJ)'s orbitals in that basis, with their binding energies from PySCF's G₀W₀ (density-fitted, by analytic continuation), and with no level moved. Each estimates a band of the photoelectron spectrum, without spin–orbit coupling, though beyond about 20 eV a real band often breaks up into satellites. Levels that DFT puts deeper than 40 eV only keep DFT's energies, and are marked so. A level's make-up is Löwdin's, in the free atoms' orbitals.", "dipole_and_polarisability": "ωB97M-V without its VV10 term, in PySCF, with all electrons in x2c-TZVPPall and diffuse functions. The polarisability is the electronic part alone, from the dipole in small static fields."}, "checks_against_measurements": ["On 13 measured peak cross sections of main-group molecules (etchants, CO2 and halides of Si, Ga, Ge and Sn), BEB on Hartree–Fock's levels is off by a mean of 1.54 Å² (20.6%), and it misses the limits that were set beforehand (20% in values, 50% in their differences, and 85% of those with the right sign). Its mean signed error is -9.8%, and its largest is 3.71 Å². Its differences between related molecules are 38% off, and 10 of the 11 that are clearly not zero have the right sign. On those 13, BEB on G₀W₀'s levels is off by 22.7%, and misses the limits too. On 7 more (alcohols, oxides of nitrogen and C2H2), which are too few to judge, the two are off by 12.5% and 20.6%, or 16.1% and 19.5% with a rough value for SiMe4.", "The rates, and the cross sections away from the peak, aren't checked.", "On 240 measured photoelectron bands up to 20 eV, of 50 small closed-shell molecules with no metal (matched in order), G₀W₀ is off by a mean of 0.24 eV (1.6%) and at most 1.0 eV, which passes the limit of 3% that was set beforehand. On 58 measured first bands of closed shells, many with heavy atoms, G₀W₀ is off by a mean of 0.15 eV (1.3%) and at most 0.5 eV, which passes the limit of 3% that was set beforehand. Radicals' aren't checked.", "On 16 measured polarisabilities (of hydrides, halides, three metallocenes and OsO4), ωB97M-V is off by a mean of 0.31 Å³ (3.6%), which passes the limit of 6% that was set beforehand, as do its trends. Its mean signed error is -2.2%, and its largest is 0.93 Å³. Its differences between related molecules are 11% off, and 23 of the 23 that are clearly not zero have the right sign."], "vertical_ionisation_energy_eV": {"ωB97M-V": 7.97, "PBE0-D3(BJ)": 7.89, "r²SCAN-D4": 7.79, "B2GP-PLYP-D3(BJ)": 8.05, "CCSD(T)": 8.12}, "Hartree–Fock_orbitals_[binding_eV,kinetic_eV,electrons]": [[8.1, 38.4, 2, "moved to the ionisation energy"], [9.5, 28.1, 2], [12.3, 38.3, 2], [13.6, 40.8, 2], [14.6, 33.0, 2], [15.4, 43.3, 2], [15.7, 54.0, 2], [16.3, 35.3, 2], [16.8, 36.3, 2], [17.9, 56.7, 2], [18.5, 76.5, 2], [18.9, 43.6, 2], [19.5, 47.4, 2], [20.0, 50.5, 2], [22.5, 51.5, 2], [23.3, 39.6, 2], [27.0, 50.0, 2], [27.9, 42.2, 2], [31.0, 43.8, 2], [33.4, 47.0, 2], [43.8, 100.3, 2], [306.4, 435.9, 12], [423.6, 601.8, 2], [715.5, 1013.4, 2]], "BEB_cross_section_Å²": {"8 eV": 0.00483, "10 eV": 0.487, "12 eV": 1.2, "15 eV": 2.39, "20 eV": 4.97, "30 eV": 9.49, "50 eV": 13.7, "70 eV": 14.9, "100 eV": 14.8, "200 eV": 12.1, "500 eV": 7.27, "1000 eV": 4.46}, "its_peak": {"eV": 81, "Å²": 15.0}, "BEB_rate_coefficient_for_Maxwellian_electrons_m³_per_s": {"kT = 2 eV": {"value": 6.2e-16, "with_the_methods'_highest_and_lowest_ionisation_energies": [5.8e-16, 6.7e-16]}, "kT = 3 eV": {"value": 3.8e-15, "with_the_methods'_highest_and_lowest_ionisation_energies": [3.6e-15, 4e-15]}, "kT = 5 eV": {"value": 2e-14, "with_the_methods'_highest_and_lowest_ionisation_energies": [2e-14, 2.1e-14]}, "kT = 10 eV": {"value": 9.9e-14, "with_the_methods'_highest_and_lowest_ionisation_energies": [9.8e-14, 1e-13]}}, "on_G₀W₀'s_levels": {"G₀W₀_levels_[binding_eV,kinetic_eV,electrons,make-up]": [[8.0, 43.2, 2, "63% C 2p, 27% N 2p"], [9.5, 30.1, 2, "98% C 2p"], [11.2, 43.0, 2, "43% C 2p, 43% N 2p"], [12.4, 47.1, 2, "59% C 2p, 25% H 1s"], [13.3, 39.6, 2, "67% C 2p"], [13.9, 43.2, 2, "64% C 2p"], [13.9, 65.4, 2, "47% F 2p, 38% C 2p"], [14.8, 34.3, 2, "70% C 2p, 25% H 1s"], [15.3, 37.3, 2, "55% C 2p, 28% H 1s"], [15.9, 66.7, 2, "69% F 2p, 29% C 2p"], [16.0, 51.5, 2, "29% C 2p, 25% F 2p"], [17.3, 51.7, 2, "28% N 2p, 24% C 2p"], [17.6, 40.2, 2, "38% C 2p, 34% N 2p"], [18.1, 45.7, 2, "44% C 2p, 26% F 2p"], [19.9, 51.4, 2, "35% C 2p, 23% C 2s"], [20.5, 39.3, 2, "51% C 2p, 26% C 2s"], [23.2, 51.6, 2, "45% C 2s, 27% C 2p"], [23.8, 42.9, 2, "58% C 2s, 28% C 2p"], [26.3, 44.5, 2, "51% C 2s, 26% C 2p"], [28.7, 47.9, 2, "40% N 2s, 30% C 2s"], [37.5, 99.8, 2, "78% F 2s"], [280.3, 435.4, 12, "99% C 1s", "DFT's"], [392.4, 601.3, 2, "100% N 1s", "DFT's"], [673.7, 1012.8, 2, "100% F 1s", "DFT's"]], "BEB_cross_section_Å²": {"10 eV": 0.44, "12 eV": 1.18, "15 eV": 2.66, "20 eV": 5.91, "30 eV": 11.1, "50 eV": 15.7, "70 eV": 16.9, "100 eV": 16.7, "200 eV": 13.6, "500 eV": 8.12, "1000 eV": 4.96}, "its_peak": {"eV": 79, "Å²": 17.0}, "BEB_rate_coefficient_for_Maxwellian_electrons_m³_per_s": {"kT = 2 eV": 6.3e-16, "kT = 3 eV": 4.1e-15, "kT = 5 eV": 2.3e-14, "kT = 10 eV": 1.2e-13}, "agreement": "Its first level, at 8.04 eV, is 1% above ωB97M-V's vertical ionisation energy. Its peak is 14% above that on Hartree–Fock's levels, and its rate at kT = 3 eV is 8% above theirs."}, "in_ωB97M-V": {"dipole_moment_D": 2.85, "mean_polarisability_Å³": 12.0}, "atoms_in_ωB97X-D3(BJ)_Å": "N 0.000 0.000 0.000; C -1.396 -0.128 -0.001; C -2.219 1.008 -0.041; C -3.607 0.888 0.012; C -4.174 -0.377 0.108; F -5.523 -0.498 0.160; C -3.386 -1.520 0.152; C -1.999 -1.392 0.098; H 0.500 -0.812 -0.328; H 0.348 0.846 -0.424; H -1.765 2.001 -0.112; H -4.252 1.769 -0.020; H -3.861 -2.501 0.228; H -1.371 -2.287 0.136", "run_times": ["ωB97X-D3(BJ) relaxations of a neutral species, with its vibrations, and its single points in four functionals and with spin–orbit coupling, and its ions at that structure, its Hartree–Fock orbitals and its dipole in small fields, in PySCF (14 atoms): 294 s on 8 vCPUs (AMD EPYC).", "ωB97X-D3(BJ) single points of a neutral and its cation, with the neutral's Hartree–Fock orbitals and G0W0 levels, in PySCF (14 atoms): 83 s on 8 vCPUs (AMD EPYC)."]}